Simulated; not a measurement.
{"series": "Guests put into the same voids of amorphous W₄N, in which only the guest changes", "guest": "W", "host": "amorphous W₄N", "what": "One extra W atom, put in turn into each cell's roomiest void and the roomiest that lies 4.5 Å or more from that, and the lowest way that was found out of the place in which it comes to rest. That can be the site of a host atom, which it has pushed away. These are single hops, often uphill or with neighbours moving too, and not a path across the film.", "method": "Plane-wave PAW DFT in our DFT code, in neutral cells at the host's own lattice, with a Gaussian smearing of 0.1 eV and no vibrational terms. r²SCAN relaxed the atoms to about 0.025 eV/Å, and ran climbing-image elastic bands to 0.06, at the one k-point (¼, ¼, ¼) and without the program's default test that a top has only one unstable direction. Its energies are single points with a search for lower electronic states, on a shifted 2×2×2 mesh, with a smooth cutoff centred on 510 eV, and are extrapolated to no smearing. PBEsol and RPBE have the same structures, scaled to the host's volume in that functional, with no relaxation or search of their own, so a very low barrier can come out negative. They start from r²SCAN's state, or for a foreign guest from V to Ni afresh, with a moment on it.", "search": "The learned potential PET-MAD-S 1.6 let the guest fall, up to six times, to any lower state that it found within 2 Å or behind a barrier under 0.3 eV. It then pulled it in up to 16 directions until it rested in a well 2 Å or more away, and relaxed up to six of those paths. r²SCAN ran up to four of the lowest. From r²SCAN's start, another learned potential then made bands to up to 32 points around the guest, and r²SCAN ran up to three of the lowest. Where r²SCAN met a lower start, both searches proposed again from there, for up to six rounds in all. r²SCAN's lowest band from the last start that moves the guest 1.8 Å or more is given, with any that ends in a well preferred. In 3 of the voids a like guest's result pointed to a much lower path or site, so its path, or its whole structure with this guest in its place, was tried too, with more rounds from any lower start. ", "definitions": "The solution energy is the cell's with the guest, less the host's and that of an atom of the guest's element. Where the host relaxed to a lower state once the guest was taken out, that state is the reference (host_settled_by_eV). The barrier is the path's top over its start, and the top over the element is the sum of those two. Any settling of the glass along the path counts in its top and end. Where the guest's resting place includes the chief moves of a still lower state, which the same cell reached once a guest was taken out in another run, that one is the reference (host_settled_in_another_run_by_eV). An element's reference is its crystal, relaxed in each functional: body-centred cubic W. A rate is (kT/h) exp(−barrier/kT), with that prefactor assumed, for a guest that is already at the start. It ignores the hop back, and so is no rate of diffusion. Neighbours lie within 0.45 Å of the sum of the two covalent radii. Charges and volumes are Bader's, and are null where the program warned of unstable basins at or beside the guest, and for Be, whose charges proved erratic. Moments are Hirshfeld's, and in a host that is otherwise no magnet a small one on the cell alone may be an artefact. atoms_near lists those within 3.6 Å of the guest, by their x, y and z from it in Å. band is at the one k-point, and gives each image's distance of the guest from its start in Å, and its energy in eV. Of the other bands, an unfinished one was usually stopped as too high, so its top is no saddle, and one to no well ends under 0.05 eV below its top. band's_warnings are the program's own codes. estimated_change_at_a_relaxed_volume_eV comes from the pressures and the bulk modulus, and isn't included in any value.", "lab_check": "This missed its check. It rests on three loose measurements of Cu's activation energy, with a mark of 25% on average. The last probably includes the energy of solution, and our mean top over the element is 58% under it. We found no value that we could use for amorphous Ta–N, Ta–Si–N, Ti–Si–N, W–N or a carbide. In 32 scored cases in metallic glasses the same barrier was on average 53% off, and too low in all. So these single hops' barriers and rates shouldn't be taken for those of long-range diffusion. No solution energy was checked.", "known_errors": "Sites differ, so in nitrides and carbides a case's mean solution energy has a standard error of about 0.24 eV (34% of its typical size), and its mean barrier one of 0.23 eV (18%). In other hosts those are 0.16 eV (26%) and 0.18 eV (16%). A missed path leaves a barrier too high, and a missed site leaves a solution energy too high and usually its barrier too low. A settling of the glass that no run exposed counts as binding, and leaves a solution energy too low. The later rounds of the search lowered the first round's top by over 0.1 eV in 161 of 791 voids. In 5% of hops the motion across the top is chiefly the host's, so the barrier of the guest's own step may differ. In 15 cases, a search twice as hard from another seed moved 90 solution energies by a mean of 0.24 eV (31% of their mean size): 22 down and 14 up by over 0.1 eV, and at worst by 2.0. It moved 88 barriers by a mean of 0.29 eV (22% of their mean size): 22 down and 24 up by over 0.1 eV, and at worst by 2.5. It moved those 15 cases' mean barriers by a mean of 0.16 eV (12% of their mean size). Going from the one k-point to the mesh moved 1309 barriers of voids and vacancies by a mean of 0.05 eV (5% of their mean size), and a 3×3×3 mesh then moved 16 voids' barriers by a mean of 0.02 eV (1% of their mean size). VASP's r²SCAN, on the same structures, differed from 23 barriers by a mean of 0.005 eV (0.5% of their mean size). The test of a top's order left 13 voids' barriers unchanged, 12 of them in metallic glasses. Three more, in trial cells of nitrides, gave no comparison, as the repeat found a lower start. No larger cell was tried.", "the_host": {"cells": "3 periodic cells with no surface, chosen from four or five for a low energy and no strong Bragg peak, though so small a cell can be partly ordered or demixed. Learned potentials quenched them from the melt (NEP89, under 1 GPa, at about 200 and 600 K/ps; PET-MAD-S 1.6 at about 1000 K/ps), with springs to keep hot anions from pairing. The learned PET-MAD-S 1.6 annealed each briefly and kept whichever of 550 or more local disturbances, swaps of unlike atoms among them, lowered it, and r²SCAN relaxed it to about zero stress. Such a glass can still settle further, and a deposited film can be more porous, less pure or crystalline.", "atoms_in_a_cell": {"N": 20, "W": 80}, "in_r²SCAN_without_spin": {"density_g_cm3": 17.42, "one_cell's_rough_bulk_modulus_GPa": 300, "states_at_the_Fermi_level_per_eV_and_atom": 0.53, "mean_Bader_charges_e": {"N": -1.56, "W": 0.39}}}, "over_the_voids": {"solution_energy_eV": {"count": 6, "mean": {"r²SCAN": 1.23, "PBEsol": 1.16, "RPBE": 1.18}, "r²SCAN's_range": [0.13, 2.01], "r²SCAN's_standard_error": 0.35, "methods'_agreement_beyond_0.05_eV": {"on_each_member's_sign": {"agree": 5, "disagree": 1}, "on_each_pair's_order": {"agree": 10, "disagree": 3, "too_close_to_tell": 2}}}, "barrier_eV": {"count": 6, "mean": {"r²SCAN": 2.04, "PBEsol": 1.95, "RPBE": 1.92}, "r²SCAN's_range": [1.06, 2.5], "r²SCAN's_standard_error": 0.23, "methods'_agreement_beyond_0.05_eV": {"on_each_member's_sign": {"agree": 6, "disagree": 0}, "on_each_pair's_order": {"agree": 12, "disagree": 1, "too_close_to_tell": 2}}}, "top_over_the_element_eV": {"count": 6, "mean": {"r²SCAN": 3.27, "PBEsol": 3.11, "RPBE": 3.09}, "r²SCAN's_range": [1.8, 4.29], "r²SCAN's_standard_error": 0.39, "methods'_agreement_beyond_0.05_eV": {"on_each_member's_sign": {"agree": 6, "disagree": 0}, "on_each_pair's_order": {"agree": 15, "disagree": 0}}}}, "voids": [{"cell": 1, "solution_energy_eV": {"r²SCAN": 1.81, "PBEsol": 1.69, "RPBE": 1.58}, "barrier_eV": {"PBEsol": 2.62, "RPBE": 2.34}, "top_over_the_element_eV": {"r²SCAN": 4.29, "PBEsol": 4.31, "RPBE": 3.92}, "end_over_start_eV": {"PBEsol": 1.43, "RPBE": 1.31}, "log10_of_the_hop's_rate_per_s": {"100 °C": {"r²SCAN": -20.7, "PBEsol": -22.5, "RPBE": -18.7, "spread": 3.8}, "400 °C": {"r²SCAN": -5.5, "PBEsol": -6.5, "RPBE": -4.4, "spread": 2.1}}, "in_r²SCAN": {"start's_distance_from_the_void_Å": 1.0, "at_the_start": {"neighbours": {"W": {"count": 12, "shortest_Å": 2.47, "mean_Å": 2.84}}, "charge_e": -0.21, "volume_Å³": 15.5, "moment_μB": 0.0}, "host_atoms_displaced_over_1_Å_at_the_start": {"N": 1}, "rise_in_the_cell's_pressure_on_insertion_GPa": 3.52, "estimated_change_at_a_relaxed_volume_eV": {"solution_energy": -0.19, "barrier": -0.19}, "at_the_top": {"neighbours": {"N": {"count": 1, "shortest_Å": 2.07, "mean_Å": 2.07}, "W": {"count": 11, "shortest_Å": 2.48, "mean_Å": 2.88}}, "charge_e": 0.26, "volume_Å³": 15.3, "moment_μB": 0.0, "atoms_near": "N -0.55 1.05 1.70; W -2.47 0.02 0.16; W -1.05 -0.02 -2.26; W 0.78 -2.38 0.51; W 0.56 2.44 0.69; W 0.83 -0.24 2.56; W 2.81 0.06 0.46; W 1.11 -2.02 -1.99; W 0.38 2.09 -2.37; W -1.84 -2.45 -0.87; W -1.74 -2.01 1.83; W -2.06 2.41 -1.02"}, "moving_most_across_the_top": "W, 2.5 Å from the guest", "at_the_end": {"neighbours": {"N": {"count": 2, "shortest_Å": 1.9, "mean_Å": 2.01}, "W": {"count": 9, "shortest_Å": 2.52, "mean_Å": 2.82}}, "charge_e": 0.54, "volume_Å³": 14.5, "moment_μB": 0.0}, "jump_Å": 2.66, "neighbours_left_behind": 7, "other_atoms_that_moved_over_1_Å": ["W 2.3"], "band": [[0.0, 0.0], [0.0, 0.15], [0.1, 0.57], [0.4, 1.38], [0.9, 2.09], [1.3, 2.57], [1.6, 1.93], [1.6, 1.08], [1.8, 1.09], [2.4, 1.43], [2.7, 1.35]], "band's_warnings": ["neb_end_point"], "other_bands'_tops_eV": ["2.57", "3.01 (unfinished)", "3.11 (unfinished)", "3.12 (unfinished)", "3.53 (unfinished)", "3.58 (unfinished)"], "moved_with_spin": false, "rise_in_the_cell's_pressure_from_start_to_top_GPa": 1.47}}, {"cell": 1, "took_the_site_of_a_host_atom": "W", "doubts": ["Some of these results are doubtful; see the notes after them."], "solution_energy_eV": {"r²SCAN": 1.73, "PBEsol": 1.64, "RPBE": 1.52}, "barrier_eV": {"PBEsol": 2.0, "RPBE": 2.08}, "top_over_the_element_eV": {"r²SCAN": 3.88, "PBEsol": 3.64, "RPBE": 3.6}, "end_over_start_eV": {"PBEsol": 1.47, "RPBE": 1.52}, "log10_of_the_hop's_rate_per_s": {"100 °C": {"r²SCAN": -16.2, "PBEsol": -14.1, "RPBE": -15.2, "spread": 2.1}, "400 °C": {"r²SCAN": -3.0, "PBEsol": -1.8, "RPBE": -2.4, "spread": 1.2}}, "in_r²SCAN": {"start's_distance_from_the_void_Å": 2.0, "at_the_start": {"neighbours": {"N": {"count": 1, "shortest_Å": 2.02, "mean_Å": 2.02}, "W": {"count": 11, "shortest_Å": 2.44, "mean_Å": 2.85}}, "charge_e": 0.25, "volume_Å³": 15.4, "moment_μB": 0.0}, "host_atoms_displaced_over_1_Å_at_the_start": {"N": 1, "W": 2}, "rise_in_the_cell's_pressure_on_insertion_GPa": 3.71, "estimated_change_at_a_relaxed_volume_eV": {"solution_energy": -0.22, "barrier": 0.03}, "at_the_top": {"neighbours": {"N": {"count": 2, "shortest_Å": 2.17, "mean_Å": 2.22}, "W": {"count": 11, "shortest_Å": 2.56, "mean_Å": 2.94}}, "charge_e": 0.21, "volume_Å³": 16.4, "moment_μB": 0.0}, "moving_most_across_the_top": "W, 4.3 Å from the guest", "at_the_end": {"neighbours": {"N": {"count": 1, "shortest_Å": 2.06, "mean_Å": 2.06}, "W": {"count": 12, "shortest_Å": 2.44, "mean_Å": 2.93}}, "charge_e": 0.23, "volume_Å³": 15.7, "moment_μB": 0.0}, "jump_Å": 2.03, "neighbours_left_behind": 5, "other_atoms_that_moved_over_1_Å": ["W 1.7", "W 1.4", "N 1.0"], "band": [[0.0, 0.0], [0.7, 0.94], [1.3, 1.28], [1.4, 1.43], [1.2, 1.43], [1.5, 1.41], [1.6, 2.01], [1.6, 1.98], [1.9, 1.59], [2.0, 1.75], [2.0, 1.46]], "band's_warnings": ["neb_end_point"], "other_bands'_tops_eV": ["2.01", "3.45 (unfinished)", "3.68 (unfinished)", "4.11 (unfinished)", "4.25 (unfinished)", "4.28 (unfinished)"], "moved_with_spin": false, "rise_in_the_cell's_pressure_from_start_to_top_GPa": -0.23}, "notes_on_the_results": {"doubts": ["The motion across the top is chiefly that of other atoms, so the barrier of the hopping atom's own step may differ."]}}, {"cell": 2, "solution_energy_eV": {"r²SCAN": 1.53, "PBEsol": 1.76, "RPBE": 1.52}, "barrier_eV": {"r²SCAN": 2.5, "PBEsol": 2.21, "RPBE": 2.28}, "top_over_the_element_eV": {"r²SCAN": 4.03, "PBEsol": 3.97, "RPBE": 3.79}, "end_over_start_eV": {"r²SCAN": 0.64, "PBEsol": 0.66, "RPBE": 0.56}, "log10_of_the_hop's_rate_per_s": {"100 °C": {"r²SCAN": -20.8, "PBEsol": -17.0, "RPBE": -17.8, "spread": 3.8}, "400 °C": {"r²SCAN": -5.6, "PBEsol": -3.4, "RPBE": -3.9, "spread": 2.2}}, "host_settled_in_another_run_by_eV": {"r²SCAN": 0.29}, "in_r²SCAN": {"start's_distance_from_the_void_Å": 0.9, "at_the_start": {"neighbours": {"N": {"count": 1, "shortest_Å": 2.1, "mean_Å": 2.1}, "W": {"count": 12, "shortest_Å": 2.54, "mean_Å": 2.89}}, "charge_e": 0.18, "volume_Å³": 15.1, "moment_μB": 0.0, "atoms_near": "N 0.28 1.54 1.40; W 0.74 2.34 -0.64; W -0.95 -1.23 -2.03; W -0.62 -2.42 0.64; W -2.60 -0.50 0.64; W 2.01 0.05 -1.95; W -0.97 0.23 2.68; W 1.81 -1.45 1.69; W 2.37 1.06 1.24; W 1.71 -2.32 -0.83; W -2.41 1.46 -1.10; W -0.18 1.57 -3.01; W -1.16 3.09 1.06"}, "host_atoms_displaced_over_1_Å_at_the_start": {"N": 2, "W": 2}, "rise_in_the_cell's_pressure_on_insertion_GPa": 3.87, "estimated_change_at_a_relaxed_volume_eV": {"solution_energy": -0.31, "barrier": -0.05}, "at_the_top": {"neighbours": {"N": {"count": 1, "shortest_Å": 2.15, "mean_Å": 2.15}, "W": {"count": 13, "shortest_Å": 2.44, "mean_Å": 3.02}}, "charge_e": 0.27, "volume_Å³": 15.7, "moment_μB": 0.0}, "moving_most_across_the_top": "W, 2.7 Å from the guest", "at_the_end": {"neighbours": {"N": {"count": 1, "shortest_Å": 2.15, "mean_Å": 2.15}, "W": {"count": 13, "shortest_Å": 2.57, "mean_Å": 2.92}}, "charge_e": 0.25, "volume_Å³": 14.7, "moment_μB": 0.0}, "jump_Å": 2.48, "neighbours_left_behind": 5, "other_atoms_that_moved_over_1_Å": ["W 2.2", "W 2.2", "W 1.9", "W 1.6", "N 1.3", "W 1.2"], "band": [[0.0, 0.0], [0.0, 0.87], [0.0, 1.15], [0.3, 1.41], [0.9, 1.24], [1.1, 1.75], [1.5, 2.45], [2.0, 2.01], [2.3, 1.44], [2.4, 1.04], [2.5, 0.65]], "other_bands'_tops_eV": ["2.45", "3.48 (unfinished)", "4.31 (unfinished)", "5.11 (unfinished)", "4.33 (unfinished)"], "moved_with_spin": false, "rise_in_the_cell's_pressure_from_start_to_top_GPa": 0.33}}, {"cell": 2, "solution_energy_eV": {"r²SCAN": 2.01, "PBEsol": 1.79, "RPBE": 1.89}, "barrier_eV": {"r²SCAN": 1.06, "PBEsol": 1.04, "RPBE": 0.95}, "top_over_the_element_eV": {"r²SCAN": 3.07, "PBEsol": 2.83, "RPBE": 2.83}, "end_over_start_eV": {"r²SCAN": -0.17, "PBEsol": -0.07, "RPBE": -0.2}, "log10_of_the_hop's_rate_per_s": {"100 °C": {"r²SCAN": -1.5, "PBEsol": -1.2, "RPBE": 0.1, "spread": 1.6}, "400 °C": {"r²SCAN": 5.2, "PBEsol": 5.4, "RPBE": 6.0, "spread": 0.8}}, "host_settled_by_eV": {"r²SCAN": 0.21}, "in_r²SCAN": {"start's_distance_from_the_void_Å": 1.0, "at_the_start": {"neighbours": {"N": {"count": 2, "shortest_Å": 2.02, "mean_Å": 2.07}, "W": {"count": 12, "shortest_Å": 2.5, "mean_Å": 3.0}}, "charge_e": 0.53, "volume_Å³": 15.2, "moment_μB": 0.0}, "host_atoms_displaced_over_1_Å_at_the_start": {"N": 1, "W": 1}, "rise_in_the_cell's_pressure_on_insertion_GPa": 3.42, "estimated_change_at_a_relaxed_volume_eV": {"solution_energy": -0.29, "barrier": -0.05}, "at_the_top": {"neighbours": {"N": {"count": 2, "shortest_Å": 2.03, "mean_Å": 2.36}, "W": {"count": 12, "shortest_Å": 2.43, "mean_Å": 3.06}}, "charge_e": 0.33, "volume_Å³": 16.3, "moment_μB": 0.0}, "moving_most_across_the_top": "the guest", "at_the_end": {"neighbours": {"N": {"count": 1, "shortest_Å": 2.19, "mean_Å": 2.19}, "W": {"count": 9, "shortest_Å": 2.52, "mean_Å": 2.8}}, "charge_e": 0.09, "volume_Å³": 16.1, "moment_μB": 0.0}, "jump_Å": 2.3, "neighbours_left_behind": 8, "other_atoms_that_moved_over_1_Å": ["N 1.1"], "band": [[0.0, 0.0], [0.2, 0.12], [1.0, 1.03], [1.6, 0.54], [1.9, 0.51], [2.2, 0.26], [2.3, -0.2]], "other_bands'_tops_eV": ["1.03", "2.91 (unfinished)", "3.78 (unfinished)"], "moved_with_spin": false, "rise_in_the_cell's_pressure_from_start_to_top_GPa": 0.35}}, {"cell": 3, "solution_energy_eV": {"r²SCAN": 0.13, "PBEsol": -0.16, "RPBE": 0.31}, "barrier_eV": {"r²SCAN": 1.68, "PBEsol": 1.6, "RPBE": 1.52}, "top_over_the_element_eV": {"r²SCAN": 1.8, "PBEsol": 1.44, "RPBE": 1.83}, "end_over_start_eV": {"r²SCAN": 0.37, "PBEsol": 0.53, "RPBE": 0.3}, "log10_of_the_hop's_rate_per_s": {"100 °C": {"r²SCAN": -9.8, "PBEsol": -8.7, "RPBE": -7.7, "spread": 2.1}, "400 °C": {"r²SCAN": 0.6, "PBEsol": 1.2, "RPBE": 1.7, "spread": 1.1}}, "host_settled_by_eV": {"r²SCAN": 0.29}, "in_r²SCAN": {"start's_distance_from_the_void_Å": 0.5, "at_the_start": {"neighbours": {"N": {"count": 5, "shortest_Å": 2.07, "mean_Å": 2.17}, "W": {"count": 10, "shortest_Å": 2.74, "mean_Å": 3.0}}, "charge_e": 1.38, "volume_Å³": 12.8, "moment_μB": 0.0, "atoms_near": "N -0.22 2.05 0.10; N 1.33 0.23 -1.68; N -1.71 0.37 -1.30; N -0.54 -2.12 -0.18; N 0.01 0.40 2.24; W 2.74 -0.02 -0.10; W -1.71 -1.76 1.42; W -1.56 -1.54 -1.85; W 1.24 2.29 -1.38; W -1.34 1.83 1.89; W 1.20 -2.65 0.58; W 1.39 -0.93 2.53; W -3.19 0.09 0.13; W 1.33 -1.64 -2.41; W -2.02 2.44 -0.86"}, "host_atoms_displaced_over_1_Å_at_the_start": {"W": 2}, "rise_in_the_cell's_pressure_on_insertion_GPa": 1.74, "estimated_change_at_a_relaxed_volume_eV": {"solution_energy": -0.05, "barrier": -0.03}, "at_the_top": {"neighbours": {"N": {"count": 4, "shortest_Å": 2.01, "mean_Å": 2.09}, "W": {"count": 11, "shortest_Å": 2.6, "mean_Å": 3.12}}, "charge_e": 1.25, "volume_Å³": 13.8, "moment_μB": 0.0, "atoms_near": "N -1.90 -0.14 -0.63; N 1.96 0.02 -0.61; N 0.20 1.74 1.11; N 0.10 -2.03 0.94; W -1.16 -2.23 -0.67; W -1.58 2.28 0.16; W 1.80 2.09 -0.30; W 1.77 -1.84 -1.37; W -2.83 -0.08 1.16; W -1.07 -1.49 2.53; W -0.38 -0.76 -3.09; W -0.53 2.16 -2.48; N 0.34 0.03 3.38; W 3.26 -0.24 0.95; W -0.83 1.61 2.93; N 1.49 2.13 -2.42"}, "moving_most_across_the_top": "N, 2.0 Å from the guest", "at_the_end": {"neighbours": {"N": {"count": 4, "shortest_Å": 1.98, "mean_Å": 2.13}, "W": {"count": 8, "shortest_Å": 2.57, "mean_Å": 2.85}}, "charge_e": 1.06, "volume_Å³": 13.6, "moment_μB": 0.0}, "jump_Å": 2.31, "neighbours_left_behind": 8, "other_atoms_that_moved_over_1_Å": [], "band": [[0.0, 0.0], [0.4, 0.8], [0.9, 1.51], [1.2, 1.65], [1.7, 0.75], [1.9, 0.62], [1.8, 0.4], [1.9, 0.53], [2.1, 0.83], [2.3, 0.96], [2.3, 0.42]], "band's_warnings": ["neb_end_point"], "other_bands'_tops_eV": ["1.65", "1.74", "2.70 (unfinished)", "2.92 (unfinished)", "3.37 (unfinished)", "3.39 (unfinished)"], "moved_with_spin": false, "rise_in_the_cell's_pressure_from_start_to_top_GPa": 0.49}}, {"cell": 3, "solution_energy_eV": {"r²SCAN": 0.18, "PBEsol": 0.25, "RPBE": 0.25}, "barrier_eV": {"r²SCAN": 2.38, "PBEsol": 2.22, "RPBE": 2.33}, "top_over_the_element_eV": {"r²SCAN": 2.57, "PBEsol": 2.46, "RPBE": 2.58}, "end_over_start_eV": {"r²SCAN": 2.09, "PBEsol": 2.09, "RPBE": 2.17}, "log10_of_the_hop's_rate_per_s": {"100 °C": {"r²SCAN": -19.3, "PBEsol": -17.1, "RPBE": -18.6, "spread": 2.2}, "400 °C": {"r²SCAN": -4.7, "PBEsol": -3.5, "RPBE": -4.3, "spread": 1.2}}, "host_settled_in_another_run_by_eV": {"r²SCAN": 0.29}, "in_r²SCAN": {"start's_distance_from_the_void_Å": 0.6, "at_the_start": {"neighbours": {"N": {"count": 1, "shortest_Å": 2.12, "mean_Å": 2.12}, "W": {"count": 13, "shortest_Å": 2.55, "mean_Å": 2.97}}, "charge_e": 0.17, "volume_Å³": 15.9, "moment_μB": 0.0, "atoms_near": "N -1.66 -0.52 -1.21; W 1.41 -2.07 0.48; W 0.89 1.93 1.58; W 1.57 1.68 -1.47; W -2.35 -1.41 0.45; W -0.96 2.60 -0.25; W -1.00 0.87 -2.54; W -1.98 0.83 1.99; W 1.32 -1.09 -2.45; W -0.80 -2.34 -1.72; W 3.03 0.12 -0.14; W -1.06 -1.87 2.64; N -0.61 -0.05 3.36; W 1.40 -0.71 3.07; N 2.89 -0.88 1.70; W -3.23 0.93 -0.89"}, "host_atoms_displaced_over_1_Å_at_the_start": {"N": 3, "W": 2}, "rise_in_the_cell's_pressure_on_insertion_GPa": 3.01, "estimated_change_at_a_relaxed_volume_eV": {"solution_energy": -0.15, "barrier": -0.06}, "at_the_top": {"neighbours": {"N": {"count": 1, "shortest_Å": 2.15, "mean_Å": 2.15}, "W": {"count": 12, "shortest_Å": 2.53, "mean_Å": 3.04}}, "charge_e": 0.2, "volume_Å³": 17.9, "moment_μB": 0.0, "atoms_near": "N 0.96 -1.86 0.49; W -1.92 1.13 -1.20; W 0.12 1.13 2.29; W 0.36 -0.20 -2.61; W 2.04 1.77 0.63; W 2.22 -1.48 -1.14; W 2.46 -0.77 1.54; W 0.08 -2.03 2.28; W -0.44 3.05 -0.17; W -2.45 1.65 1.35; W -0.11 -3.39 -0.61; N -1.96 -1.65 2.46; W 1.25 2.65 -2.07; W -3.30 -0.81 1.16"}, "moving_most_across_the_top": "W, 2.5 Å from the guest", "at_the_end": {"neighbours": {"N": {"count": 1, "shortest_Å": 2.18, "mean_Å": 2.18}, "W": {"count": 11, "shortest_Å": 2.54, "mean_Å": 2.95}}, "charge_e": 0.18, "volume_Å³": 17.9, "moment_μB": 0.0}, "jump_Å": 2.31, "neighbours_left_behind": 8, "other_atoms_that_moved_over_1_Å": ["W 1.8", "W 1.4", "N 1.1", "N 1.0"], "band": [[0.0, 0.0], [0.0, 0.15], [0.1, 0.44], [0.2, 1.62], [0.9, 1.97], [1.4, 1.77], [1.4, 1.81], [1.9, 2.1], [2.2, 2.35], [2.3, 2.18], [2.3, 2.04]], "other_bands'_tops_eV": ["2.35", "2.55 (unfinished)", "4.74 (unfinished)", "5.78 (unfinished)", "9.27 (unfinished)"], "moved_with_spin": false, "rise_in_the_cell's_pressure_from_start_to_top_GPa": 0.6}}], "run_times": ["a search for paths on the learned potential PET-MAD-S 1.6 (101 atoms): 3,807 s on 16 vCPUs (AMD EPYC).", "r²SCAN relaxations and elastic bands in our DFT code, for a guest in a void, 13 runs (101 atoms): 653 to 3,170 s each on 16 vCPUs (AMD EPYC, AMD EPYC 9755, AMD EPYC 9R45, Intel Xeon).", "searches for saddles and their ends with a learned potential, and not DFT, 10 runs (101 atoms): 30 to 126 s each on one shared H100.", "a search for paths on the learned potential PET-MAD-S 1.6, 8 runs (101 atoms): 1,188 to 2,078 s each on 4 vCPUs (AMD EPYC, Intel Xeon).", "r²SCAN relaxations and elastic bands in our DFT code, for a guest in a void, 14 runs (101 atoms): 29 to 136 s each on one H100.", "searches for lower electronic states, and single points in r²SCAN, PBEsol and RPBE, in our DFT code, 5 runs (100 to 101 atoms): 40 to 101 s each on one H100.", "searches for lower electronic states, and single points in r²SCAN, PBEsol and RPBE, in our DFT code, 3 runs (100 to 101 atoms): 572 to 4,523 s each on 16 vCPUs (AMD EPYC, AMD EPYC 9755, Intel Xeon).", "r²SCAN relaxation of an element's crystal in our DFT code (1 atoms): 9 s on 8 vCPUs (AMD EPYC).", "PBEsol relaxation of an element's crystal in our DFT code (1 atoms): 7 s on 8 vCPUs (AMD EPYC).", "RPBE relaxation of an element's crystal in our DFT code (1 atoms): 8 s on 8 vCPUs (AMD EPYC).", "searches for lower electronic states, and single points in r²SCAN, PBEsol and RPBE, in our DFT code, 3 runs (100 atoms): 28 to 32 s each on one H200."]}